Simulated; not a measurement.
{"formula": "Co(NH3)2Cl2", "space_group": "C2/m", "property": "magnetic ordering temperature, exchange couplings and magnons", "method": {"name": "r²SCAN+U+rVV10 (U = 2.3 eV on Co) fit to collinear orders' energies, with a classical Monte Carlo", "program": "The DFT code and UppASD 6.0.2", "known_error": "On oxides and fluorides with a U it was mostly too low, and came within a quarter of the measured ordering temperature for 7 of 9 in our first test but only 1 of 11 in a second, where it gave 0.1 to 2 times the measured one, and it was far too high for a ferromagnetic iodide."}, "notes": ["The couplings are from the energies of collinear orders, with the relaxed crystal held. 18 runs were made, in cells of up to 88 atoms. The k-meshes have 12 to 27 points.", "The magnons are from linear spin-wave theory without anisotropy.", "The Curie–Weiss temperature is much rougher than an ordering temperature, and can have the wrong sign where couplings compete.", "A coupling's neighbours are the number of such pairs that an atom of its first site has, on average.", "With the same couplings, quantum spins S would have mean-field and Curie–Weiss temperatures (S + 1)/S times as large as these classical ones.", "With a U the couplings and magnons may still be too strong. Classical spins order too low, which can hide that in the temperature.", "The remaining notes are on the crystal's structure and ground state.", "In our tests on oxides, the gap in r²SCAN with a U missed measured ones by 0.5 eV on average, and was about as often too wide as too narrow.", "r²SCAN+U+rVV10 can choose the wrong magnetic order, or give one to a crystal that really has none.", "With a U, an order of the d orbitals can distort a crystal far more than it really does."], "caution": "The crystal's structure or ground state is in some doubt; see the notes after the results.", "values": {"neel_temperature_K": 12, "mean_field_temperature_K": 17, "curie_weiss_temperature_K": -1.9, "model_keeps_the_order": true, "magnon_bandwidth_meV": 5.0, "fastest_magnon_speed_km_per_s": 0.99, "mean_spins_with_what_they_induce_μB": {"Co": 3.0}, "chief_couplings": [{"pair": "Co–Co", "distance_Å": 3.7, "neighbours": 2, "spins": "parallel", "J_meV": 1.25}, {"pair": "Co–Co", "distance_Å": 6.7, "neighbours": 4, "spins": "opposed", "J_meV": -0.3}, {"pair": "Co–Co", "distance_Å": 6.75, "neighbours": 4, "spins": "opposed", "J_meV": -0.31}, {"pair": "Co–Co", "distance_Å": 7.39, "neighbours": 2, "spins": "parallel", "J_meV": -0.28}]}, "structure": {"cell": {"a": 11.181, "b": 7.393, "c": 7.931, "beta": 134.55}, "sites": [["Co", "4i", 0.2461, 0, 0.495], ["N", "4i", 0.2326, 0, 0.22], ["N", "4i", 0.2352, 0, 0.747], ["H", "4i", 0.3471, 0, 0.276], ["H", "4i", 0.3502, 0, 0.9168], ["H", "8j", 0.1691, 0.1094, 0.1118], ["H", "8j", 0.1721, 0.1094, 0.7304], ["Cl", "8j", 0.0342, 0.259, 0.2827]], "relaxed_in": "r²SCAN+U+rVV10 (U = 2.3 eV on Co)", "starting_structure": "a measured one, of the deuterated compound, from the Crystallography Open Database"}, "ground_state": {"method": "r²SCAN+U+rVV10", "program": "dft", "energy_above_hull_meV_per_atom": 0, "magnetic_order": "antiferromagnetic"}, "notes_on_the_results": {"notes": ["They are fitted to E = −Σ J e·e over pairs of unit vectors, so a positive J favours parallel spins. There are 8 couplings, out to 7.4 Å, which take in those of longer bonds. Of the couplings, 4 are too small to tell from none, and taken as none. The fit misses the energies by 0.05 meV per spin, where those energies span 4.9 meV per spin.", "All of one atom's couplings add up to: Co +4.38 meV. In such a sum each counts as positive where it favours this order. In the model, parallel spins lie 2.4 meV per spin above this order, with the structure held.", "In the model this order is stable against every small turn, so no spiral, canting or other order lies lower.", "The remaining notes are on the crystal's structure and ground state.", "The crystal's structure is within 0.1 Å of space group Imma.", "The crystal's relaxation began in space group Imma with 22 atoms in the primitive cell, and didn't keep that symmetry.", "The lowest calculated mixture of competing phases rests on the fitted energy of Co, with which that metal's compounds are usually off by 0.1 eV for each of its atoms, and seldom by over 0.3. Alloys and other metal-rich compounds of Co are left out in r²SCAN+U+rVV10, and one of them might lower the mixture."]}, "run_times": {"this_property": ["r²SCAN+U+rVV10 single point, 18 runs (spin-polarised): from 12 s (44 atoms, 3×3×3 k-mesh) to 31 s (88 atoms, 16 k-points) on 16 vCPUs (AMD EPYC), summing to 6.5 min.", "UppASD, classical Heisenberg Monte Carlo temperature scan with the model's ground state and spin waves (4 spins and 24 couplings per cell, supercells of some thousands of spins): 16 s on 16 vCPUs (Intel Xeon).", "Together these used 1.8 vCPU-hours."]}}